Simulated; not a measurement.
{"formula": "La2Zn2Al", "space_group": "C2/m", "property": "plasma frequency and Fermi velocity", "method": {"name": "r²SCAN", "program": "The DFT code and BoltzTraP2 26.3.1", "known_error": "In our tests on 28 metals, its plasma frequencies missed the measured ones by 13% in the median and were mostly too high, most of all in the magnets Fe and FeSn, at 1.7 and 2.6 times the measured."}, "notes": ["BoltzTraP2 interpolated the bands from 1876 irreducible k-points. The sums over the Fermi surface are at 300 K, without spin–orbit coupling. The plasma frequency is Drude's, unscreened. All electrons are taken to have one mean free path λ, which isn't calculated. Correlations that make electrons heavier are left out."], "structure": {"cell": {"a": 10.853, "b": 4.672, "c": 11.201, "beta": 119.06}, "sites": [["La", "4i", 0.0198, 0, 0.3361], ["La", "4i", 0.2034, 0, 0.1103], ["Zn", "4i", 0.3597, 0, 0.4464], ["Zn", "4i", 0.4988, 0, 0.113], ["Al", "4i", 0.2742, 0, 0.651]], "relaxed_in": "r²SCAN", "starting_structure": "a calculated one from the Alexandria database"}, "values": {"plasma_frequency_eV": 2.2, "rms_fermi_velocity_1e5_m_per_s": 2.84, "resistivity_times_mean_free_path_1e-16_ohm_m2": 31.0, "lowest_plasma_frequency_eV": 2.09, "highest_plasma_frequency_eV": 2.34, "resistivity_times_mean_free_path_along_best_axis_1e-16_ohm_m2": 28.2, "resistivity_times_mean_free_path_along_worst_axis_1e-16_ohm_m2": 32.7}, "ground_state": {"method": "r²SCAN", "program": "dft", "energy_above_hull_meV_per_atom": 28, "magnetic_order": "none"}, "notes_on_the_results": {"notes": ["The plasma frequency is 2.34 eV at 11° from the normal to the bc plane, 2.16 at 11° from c and 2.09 along b, with a root mean square of 2.20. On their own k-mesh, these sums have 0.57 states per eV and atom at the Fermi level.", "The resistivity times λ is 28.2 × 10⁻¹⁶ Ω m² at 5° from the normal to the bc plane, 32.5 along b and 32.7 at 5° from c, with a harmonic mean of 31.0."]}, "run_times": {"this_property": ["r²SCAN single point with band energies, 7 runs (10 atoms, 240 k-points): from 12 s (bands at 86 k-points) to 63 s (bands at 1,876 k-points) on 16 vCPUs (AMD EPYC), summing to 3.4 min.", "BoltzTraP2, band interpolation and Boltzmann transport, 4 runs (10 atoms, 7 bands): from 2 s (86 irreducible k-points) to 19 s (1,876 irreducible k-points) on 4 vCPUs (AMD EPYC), summing to 28 s.", "Together these used 56 vCPU-minutes."]}}